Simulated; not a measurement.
{"formula": "C13H9N3O5", "space_group": "P2_1", "property": "spin–orbit splittings at the band edges", "method": {"name": "r²SCAN with spin–orbit coupling", "program": "dft", "known_error": "In our tests on 11 semiconductors with no atom heavier than tellurium, r²SCAN's split-off energies were typically 5% under the measured ones (in Carrier and Wei, arXiv:cond-mat/0403409), while its gaps are usually too narrow, and its spin splittings have had only one test against measurement (Sakano et al., arXiv:1205.3005)."}, "notes": ["The bands, and so the gap, were made self-consistent with spin–orbit coupling, with no atom moved.", "Coordinates of k are in the reciprocal axes of the conventional cell.", "The remaining notes are on the crystal's structure and ground state.", "In a crystal of molecules, the gap in r²SCAN+rVV10 was typically 35 to 45% narrower than by G₀W₀ in our tests."], "structure": {"cell": {"a": 3.709, "b": 21.18, "c": 7.24, "beta": 89.81}, "sites": [["C", "2a", -0.0033, 0, 0.4594], ["C", "2a", 0.062, 0.9655, 0.7756], ["C", "2a", 0.112, 0.5203, 0.1631], ["C", "2a", 0.1157, 0.9557, 0.5866], ["C", "2a", 0.1784, 0.5534, 0.4753], ["C", "2a", 0.2075, 0.9229, 0.9222], ["C", "2a", 0.237, 0.5644, 0.2885], ["C", "2a", 0.228, 0.2163, 0.8261], ["C", "2a", 0.2862, 0.2752, 0.748], ["C", "2a", 0.3386, 0.2074, 0.007], ["C", "2a", 0.4429, 0.8153, 0.9779], ["C", "2a", 0.4476, 0.3252, 0.84], ["C", "2a", 0.4988, 0.7561, 0.8959], ["H", "2a", 0.041, 0.9932, 0.3129], ["H", "2a", 0.1482, 0.5276, 0.0164], ["H", "2a", 0.1013, 0.1794, 0.7461], ["H", "2a", 0.1998, 0.8483, 0.7433], ["H", "2a", 0.2618, 0.9149, 0.5363], ["H", "2a", 0.299, 0.1624, 0.075], ["H", "2a", 0.3774, 0.6064, 0.2436], ["H", "2a", 0.4104, 0.748, 0.7556], ["H", "2a", 0.4809, 0.3703, 0.7738], ["O", "2a", 0.0403, 0.747, 0.5087], ["O", "2a", 0.2008, 0.5957, 0.7691], ["O", "2a", 0.2652, 0.3338, 0.478], ["O", "2a", 0.261, 0.9431, 0.0785], ["O", "2a", 0.5164, 0.6408, 0.5545], ["N", "2a", 0.1637, 0.2858, 0.5602], ["N", "2a", 0.2819, 0.8623, 0.8704], ["N", "2a", 0.3072, 0.6001, 0.609]], "relaxed_in": "r²SCAN+rVV10", "starting_structure": "a measured one from the Crystallography Open Database"}, "values": {"r²SCAN_gap_without_the_coupling_eV": 2.19, "r²SCAN_gap_with_the_coupling_eV": 2.19, "valence_top_at": "zone-boundary point k = (0.5, 0, 0)", "conduction_bottom_at": "Γ", "valence_spin_splitting_meV": 0, "valence_spin_splitting_coefficient_α_eV_Å": "under 0.05", "conduction_spin_splitting_meV": 0, "conduction_spin_splitting_coefficient_α_eV_Å": "under 0.05"}, "ground_state": {"method": "r²SCAN+rVV10", "program": "dft", "energy_above_hull_meV_per_atom": 422, "magnetic_order": "none"}, "notes_on_the_results": {"notes": ["Without the coupling, neither edge is a threefold level that lies clear of the other bands, so no split-off energy is given.", "Spins at the valence edge: the band's two branches lie within 1 meV of each other. Near the zone-boundary point k = (0.5, 0, 0) they have no splitting that is linear in k, or one with a coefficient under 0.05 eV Å.", "Spins at the conduction edge: the band's two branches lie within 1 meV of each other. Near Γ they have no splitting that is linear in k, or one with a coefficient under 0.05 eV Å.", "The remaining notes are on the crystal's structure and ground state.", "Its volume ends 9% smaller than in the measured structure from which it began. The calculation leaves out thermal and zero-point expansion."]}, "run_times": {"this_property": ["r²SCAN single point, 2 runs (60 atoms): 7 s (18 k-points) and 19 s (72 k-points) on 16 vCPUs (AMD EPYC).", "r²SCAN single point with band energies, 3 runs (60 atoms, 18 k-points): from 10 s (bands at 10 k-points) to 36 s (bands at 59 k-points) on 16 vCPUs, summing to 62 s.", "r²SCAN+SOC single point with band energies (60 atoms, 18 k-points, with a search for the band edges over many further k-points): 3.1 min on 16 vCPUs (Intel Xeon).", "Together these used 74 vCPU-minutes."]}}